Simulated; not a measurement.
{"formula": "HfCoAs", "space_group": "Pnma", "property": "Seebeck coefficient against doping and temperature", "of": {"carriers": "holes"}, "method": {"name": "Boltzmann equation at a constant relaxation time, on r²SCAN's bands with spin–orbit coupling", "program": "The DFT code and BoltzTraP2 26.3.1", "known_error": "In our tests on six undoped semimetals at 300 K, it had the wrong sign in four, and missed the measured coefficients by 9 to 177 μV/K. In later tests with the DFT code on ScAs and WSi₂, whose bands overlap by over 1 eV, it had the right signs, and missed their small coefficients by up to 7 μV/K. Our only test on a doped crystal whose bands overlap by over 0.1 eV in r²SCAN was Cu₃SbSe₄, which is really a semiconductor, and there it missed measured coefficients by up to 340 μV/K."}, "notes": ["BoltzTraP2 interpolated the bands from 659 k-points that symmetry leaves distinct, and misses further points near the edges by about 2 meV.", "Each mass is that of one parabolic band with as many holes and the same conductivity or Seebeck coefficient. Those are of the holes alone, and count the undoped crystal's own among them.", "The values without an axis are for grains of all orientations side by side.", "While one sign of carrier conducts, the coefficient depends on how the relaxation time changes with energy, and not on its length. The second set of values has scattering in proportion to the density of states, which in doped crystals missed measurements by more, nearly always falling short, and sometimes had the wrong sign. Among undoped semimetals it had the measured sign in CoSi, NbP, NbAs, TaAs and ScAs, but on r²SCAN's bands not in Fe₂VAl.", "Doping only moves the Fermi level in the static crystal's bands, which is crude at 10²¹ per cm³. Phonon drag and polarons are left out, and whether the crystal can be so doped or so heated isn't calculated.", "The remaining notes are on the crystal's structure and ground state.", "A real form can lie above another if it is made at high pressure or temperature. DFT can also misrank two forms, as r²SCAN puts rutile above anatase, and hcp Co above bcc.", "r²SCAN puts the magnetic metals Cr, Fe and Co too low in energy beside many of their compounds, so one that has been made can seem unstable, most of all where that element is among its competing phases."], "caution": "Some of these results are doubtful; see the notes after them.", "values": {"net_doping_per_cm3": [1e+18, 1e+19, 1e+20, 1e+21], "seebeck_coefficient_microvolt_per_K": {"300 K": [-33, -31, -8, 73], "600 K": [-43, -42, -33, 51], "900 K": [-44, -43, -38, 18]}, "seebeck_coefficient_with_scattering_by_density_of_states_microvolt_per_K": {"300 K": [-30, -30, -34, -84], "600 K": [-46, -46, -49, -69], "900 K": [-40, -41, -43, -58]}, "seebeck_coefficient_by_axis_microvolt_per_K": {"a": {"300 K": [29, 30, 39, 51], "600 K": [20, 21, 30, 69], "900 K": [-1, 0, 6, 57]}, "b": {"300 K": [-29, -27, -4, 75], "600 K": [-42, -41, -31, 55], "900 K": [-37, -36, -32, 21]}, "c": {"300 K": [-93, -93, -76, 102], "600 K": [-80, -80, -74, 26], "900 K": [-76, -75, -71, -13]}}, "conductivity_over_relaxation_time_1e18_per_ohm_m_s": {"300 K": [12, 12, 11, 17], "600 K": [19, 19, 18, 19], "900 K": [26, 26, 26, 24]}, "conductivity_over_relaxation_time_by_axis_1e18_per_ohm_m_s": {"a": {"300 K": [9.0, 9.1, 9.8, 16], "600 K": [11, 11, 11, 14], "900 K": [14, 14, 14, 16]}, "b": {"300 K": [17, 17, 16, 24], "600 K": [27, 27, 26, 27], "900 K": [37, 37, 36, 35]}, "c": {"300 K": [10, 9.9, 7.9, 10], "600 K": [19, 19, 18, 15], "900 K": [27, 27, 27, 23]}}, "undoped_seebeck_coefficient_microvolt_per_K": {"300 K": -33, "600 K": -43, "900 K": -44}, "undoped_seebeck_coefficient_with_scattering_by_density_of_states_microvolt_per_K": {"300 K": -30, "600 K": -46, "900 K": -40}, "undoped_seebeck_coefficient_by_axis_microvolt_per_K": {"a": {"300 K": 29, "600 K": 20, "900 K": -1}, "b": {"300 K": -29, "600 K": -42, "900 K": -37}, "c": {"300 K": -93, "600 K": -80, "900 K": -76}}, "undoped_conductivity_over_relaxation_time_1e18_per_ohm_m_s": {"300 K": 12, "600 K": 19, "900 K": 26}, "undoped_conductivity_over_relaxation_time_by_axis_1e18_per_ohm_m_s": {"a": {"300 K": 9.0, "600 K": 11, "900 K": 14}, "b": {"300 K": 17, "600 K": 27, "900 K": 37}, "c": {"300 K": 10, "600 K": 19, "900 K": 27}}, "undoped_carriers_of_each_sign_per_cm3": {"300 K": 1e+20, "600 K": 2.9e+20, "900 K": 6e+20}, "fermi_level_below_the_valence_band_top_eV": {"300 K": [0.11, 0.11, 0.13, 0.2], "600 K": [0.08, 0.08, 0.09, 0.16], "900 K": [0.06, 0.06, 0.07, 0.13]}, "conductivity_mass_in_electron_masses": {"300 K": [0.55, 0.56, 0.69, 1.7], "600 K": [1.5, 1.5, 1.6, 2.2], "900 K": [2.3, 2.4, 2.4, 2.7]}, "seebeck_mass_in_electron_masses": {"300 K": [0.83, 0.85, 1.1, 3.1], "600 K": [2.0, 2.1, 2.2, 3.1], "900 K": [3.0, 3.0, 3.1, 3.4]}, "highest_power_factor_over_relaxation_time_1e10_W_per_m_K2_s": {"300 K": 9.0, "600 K": 4.9, "900 K": 0.77}, "doping_at_that_power_factor_per_cm3": {"300 K": 1e+21, "600 K": 1e+21, "900 K": 1e+21}, "seebeck_coefficient_at_that_power_factor_microvolt_per_K": {"300 K": 73, "600 K": 51, "900 K": 18}, "overlap_of_these_bands_eV": 0.17}, "structure": {"cell": {"a": 6.431, "b": 3.797, "c": 7.195}, "sites": [["Hf", "4c", 0.0193, 0.25, 0.1875], ["Co", "4c", 0.1377, 0.25, 0.5637], ["As", "4c", 0.2683, 0.25, 0.8849]], "relaxed_in": "r²SCAN", "starting_structure": "a calculated one from the Materials Project"}, "ground_state": {"method": "r²SCAN", "program": "dft", "energy_above_hull_meV_per_atom": 46, "magnetic_order": "none"}, "notes_on_the_results": {"notes": ["The undoped crystal's own electrons and holes change the coefficient by 10 μV/K or more up to 10²¹ per cm³ at 300 K, up to 10²¹ at 600 K and up to 10²¹ at 900 K, and the second set's often at heavier doping and lower temperature too. Those values, of which some even have their sign reversed, hang on the overlap, and on giving electrons and holes the same relaxation time. r²SCAN can close a real gap. HSE06 gives these bands no gap.", "The bands have an overlap of 0.17 eV, against an overlap of 0.20 eV without spin–orbit coupling. A narrow gap or an overlap can change much with the method, and these results with it.", "Within 0.3 eV of their top, the valence bands have maxima at a point near k = (0.37, 0, 0) (2 valleys), at a point near k = (0, 0, 0.38) (2 valleys, 0.14 eV lower), at a point near k = (0.32, 0.14, 0.27) (8 valleys, 0.20 eV lower) and at a point near k = (0.17, 0, 0) (2 valleys, 0.28 eV lower). Here k is in the reciprocal axes of the conventional cell. Valleys with a barrier of under 15 meV between them count as one.", "If the real crystal has a gap, even HSE06 may leave it too narrow or closed, since the structure was relaxed without one, which can move the bonds that set it.", "The undoped values hang on the overlap, and the coefficient above all on the assumption that electrons and holes have the same relaxation time.", "The highest power factor is sought among the dopings of 10¹⁷ to 10²¹ per cm³ that give the coefficient the carriers' own sign, and leave the Fermi level within 0.5 eV of the overlap. At 300, 600 and 900 K it is still rising at one of those limits. At 300, 600 and 900 K its coefficient is under 100 μV/K in size, so the carriers' own conduction of heat would leave a poor thermoelectric.", "The remaining notes are on the crystal's structure and ground state.", "The crystal lies 46 meV per atom above another structure of this formula, one from Alexandria in space group F-43m.", "The ground state's bands, in r²SCAN, touch or overlap only slightly, and that functional can close a real gap."]}, "run_times": {"this_property": ["r²SCAN+SOC single point with band energies, 7 runs (12 atoms, 108 k-points): from 27 s (bands at 52 k-points) to 56 s (bands at 123 k-points) on 16 vCPUs (AMD EPYC), summing to 5.5 min.", "BoltzTraP2, band interpolation and Boltzmann transport (12 atoms, 14 bands, 659 irreducible k-points): 23 s on 4 vCPUs (Intel Xeon).", "BoltzTraP2, band interpolation and search for valleys (12 atoms, 14 bands, 659 irreducible k-points): 19 s on 4 vCPUs (Intel Xeon).", "Together these used 90 vCPU-minutes."]}}